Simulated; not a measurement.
{"formula": "CuPtS2", "space_group": "Pmna", "property": "orbital make-up of the electronic states", "method": {"name": "r²SCAN, with Löwdin's projections of the states", "program": "our DFT code", "known_error": "In our tests on 61 crystals, our DFT code and VASP agreed within 0.05 eV on a centre and 1 point on a share nine times in ten, but another choice of orbitals often changes a share by 10 to 60% of itself, and typically moves a centre by 0.1 eV, or by 0.3 for an early metal's d and 0.7 for a metal's p."}, "notes": ["Our DFT code projects the states on free atoms' orbitals, made orthogonal by Löwdin's method, and our own script averages over energy, so counts and shares are approximate.", "A shell's centre is the mean energy of the middle 80% of its filled states, over all its element's atoms, and its marks are the means around their 10% and 90% points. Its count includes its share of the bonds, so a formally empty shell has one too.", "Energies are from the Fermi level, and states are counted down to −12 eV, or −17 for S 3p. A shell may have gaps between its marks, so its centre is a mean and needn't be a level. Weight in a distant band can pull a mark far out, and the centre too.", "Densities of states are of both spins, and are converged to about 5%, except beside narrow peaks and in dips. Those at the Fermi level are averaged over about 0.1 eV, so beside a steep edge they take in its tail.", "The rest of the states lies in shells that aren't named, such as most elements' outer s, or in no orbital, as between the atoms. Most metals' empty p shells aren't projected on, so their neighbours' counts and shares take in part of that weight.", "These states are calculated without spin–orbit coupling, which would split Pt 5d."], "structure": {"cell": {"a": 6.089, "b": 4.822, "c": 4.979}, "sites": [["Cu", "2a", 0, 0, 0], ["Pt", "2c", 0.5, 0.5, 0], ["S", "4g", 0.25, 0.2448, 0.25]], "relaxed_in": "r²SCAN", "starting_structure": "a calculated one, made by putting other elements into a structure from the Materials Project or the Crystallography Open Database and relaxing it with the learned potential PET-OMat"}, "values": {"filled_shells": {"Cu 3d": {"electrons_per_atom": 9.5, "centre_eV": -2.97, "lower_mark_eV": -4.7, "upper_mark_eV": -1.9}, "Pt 5d": {"electrons_per_atom": 8.7, "centre_eV": -3.12, "lower_mark_eV": -6.3, "upper_mark_eV": -1.5}, "S 3p": {"electrons_per_atom": 4.6, "centre_eV": -4.47, "lower_mark_eV": -7.0, "upper_mark_eV": -1.3}}, "states_at_the_fermi_level_per_eV_per_atom": 0.3, "mean_states_per_eV_per_atom_in_ranges_from_the_fermi_level": {"−1.5 to 0 eV": 0.48, "−0.3 to 0 eV": 0.31, "0 to 0.3 eV": 0.32, "0 to 1.5 eV": 0.2}, "shares_at_the_fermi_level_percent": {"S 3p": 49, "Cu 3d": 30, "Pt 5d": 12, "the rest": 9}, "states_at_the_fermi_level_per_eV_per_atom_of_its_element": {"Cu 3d": 0.35, "Pt 5d": 0.15, "S 3p": 0.29}}, "ground_state": {"method": "r²SCAN", "program": "our DFT code", "energy_above_hull_meV_per_atom": 34, "magnetic_order": "none"}, "notes_on_the_results": {"notes": ["Within 1.5 eV of the Fermi level the density of states, per eV and atom and averaged over about 0.1 eV, is highest (1.28) at −1.35 eV. Within 1.5 eV of the Fermi level it is lowest (0.097) at −0.85 eV."]}, "run_times": {"this_property": ["Our DFT code, r²SCAN single point with density of states (8 atoms, 336 k-points, 2,002-point k-mesh for the density of states): 16 s on 16 vCPUs (AMD EPYC)."]}}